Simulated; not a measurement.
{"formula": "Ba2Pd8As", "space_group": "Amm2", "property": "relaxed structure and formation energy", "method": {"name": "r²SCAN", "program": "dft", "known_error": "On alloys and other crystals with few anions or none in our tests, it missed measured formation enthalpies by 0.05 eV per atom and volumes by 1.5% on average. Its competing phases and elements may have used any of our builds. Put on one zero, their energies agreed within 0.13 meV per atom in nine of ten, but about one magnetic run in fifty ended in another state."}, "notes": ["A learned potential took the relaxation's first steps, and DFT finished it. No distortion of lower symmetry was looked for, except any that an order of spins or orbitals brings, so the crystal may be unstable against one.", "The hull is built from a list of measured and predicted phases of these elements, in the same method. Most of those were relaxed by a learned potential and then loosely by DFT, which in a few left the potential's cell as it was.", "In our tests the cohesive energies of 22 transition metals missed by 0.4 eV per atom on average, and a compound carries its elements' errors in proportion.", "The states at the Fermi level are averaged over about 0.1 eV.", "A label such as Pd1 counts that element's sites, in the structure's order.", "The formation energy is relative to bcc Ba, fcc Pd (ferromagnetic in r²SCAN, unlike the real metal; the moments lower that metal by about 10 meV per Pd atom) and black As (not its usual form).", "Our list of phases has no other structure of this formula, so none was compared."], "structure": {"cell": {"a": 4.392, "b": 18.387, "c": 5.429}, "sites": [["Ba", "4d", 0, 0.1209, 0], ["Pd", "2a", 0, 0, 0.4927], ["Pd", "2b", 0.5, 0, 0.1532], ["Pd", "4d", 0, 0.2081, 0.5022], ["Pd", "4e", 0.5, 0.1162, 0.4936], ["Pd", "4e", 0.5, 0.2507, 0.253], ["As", "2b", 0.5, 0, 0.6995]], "relaxed_in": "r²SCAN", "before_relaxation": {"source": "a calculated one, made by putting other elements into a structure from the Materials Project or the Crystallography Open Database and relaxing it with the learned potential PET-OMat", "space_group": "Amm2", "cell": {"a": 4.388, "b": 18.533, "c": 5.541}, "sites": [["Ba", "4d", 0, 0.1223, 0], ["Pd", "2a", 0, 0, 0.4919], ["Pd", "2b", 0.5, 0, 0.1539], ["Pd", "4d", 0, 0.206, 0.5001], ["Pd", "4e", 0.5, 0.1153, 0.4952], ["Pd", "4e", 0.5, 0.25, 0.2492], ["As", "2b", 0.5, 0, 0.7076]]}}, "values": {"formation_energy_eV_per_atom": -0.555, "energy_above_hull_meV_per_atom": 0, "cohesive_energy_eV_per_atom": 4.17, "band_gap_eV": 0.0, "states_at_fermi_level_per_eV_per_atom": 0.46, "unenhanced_sommerfeld_coefficient_mJ_per_K2_per_mol_of_atoms": 1.08, "density_g_per_cm3": 9.1, "volume_Å3_per_atom": 19.93, "magnetic_order": "none", "dimensions_of_bonding": 3, "is_polar": true, "nearest_neighbours_Å": {"Pd–As": 2.41, "Pd–Pd": 2.69, "Ba–Pd": 3.14}, "neighbours": {"Ba": "15 Pd at 3.14 to 3.54 Å and 2 As at 3.53 Å", "Pd1": "2 As at 2.47 Å (126° apart), 6 Pd (2 at 2.87 and 4 at 3.06 Å) and 4 Ba (2 at 3.48 and 2 at 3.54 Å)", "Pd2": "1 As at 2.46 Å, 4 Pd (2 at 2.83 and 2 at 2.87 Å) and 4 Ba at 3.23 Å [1 more As at 2.97 Å]", "Pd3": "8 Pd (6 at 2.69 to 2.77 and 2 at 3.12 Å) and 3 Ba (2 at 3.14 and 1 at 3.16 Å)", "Pd4": "1 As at 2.41 Å, 7 Pd at 2.77 to 3.06 Å and 4 Ba (2 at 3.47 and 2 at 3.52 Å)", "Pd5": "8 Pd at 2.69 to 2.82 Å and 4 Ba (2 at 3.49 and 2 at 3.52 Å) [icosahedron]", "As": "5 Pd (2 at 2.41, 1 at 2.46 and 2 at 2.47 Å) and 4 Ba at 3.53 Å"}, "lowest_mixture_of_other_formulas": [{"formula": "BaPd5", "space_group": "P6/mmm", "share_of_atoms": 0.545, "formation_energy_eV_per_atom": -0.363, "structure_is_from": "the Materials Project"}, {"formula": "BaPd3As", "space_group": "I4_1md", "share_of_atoms": 0.455, "formation_energy_eV_per_atom": -0.769, "structure_is_by_analogy": true}], "energy_above_that_mixture_meV_per_atom": -8}, "notes_on_the_results": {"notes": ["No lower state came from starting with parallel or opposed spins."]}, "run_times": {"relaxation_and_ground_state": ["The learned potential PET-MAD, first guess at the structure, which DFT may not use (11 atoms): 15 s on 4 vCPUs (AMD EPYC).", "r²SCAN single point, 8 runs (11 atoms): from 19 s (160 k-points, light settings) to 49 s (432 k-points) on 4 vCPUs (AMD EPYC), summing to 5.0 min.", "r²SCAN single point, 4 runs (spin-polarised, light settings): from 17 s (11 atoms, 168 k-points) to 40 s (22 atoms, 80 k-points) on 16 vCPUs (AMD EPYC), summing to 1.8 min.", "r²SCAN relaxation (11 atoms, 192 k-points, 5 steps): 20 s on 16 vCPUs (AMD EPYC).", "r²SCAN single point with band energies (11 atoms, 240 k-points, bands at 183 k-points): 30 s on 16 vCPUs (AMD EPYC).", "Together these used 63 vCPU-minutes."]}}